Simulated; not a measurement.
{"formula": "YInF6", "space_group": "Fm-3m", "property": "phonon spectrum", "method": {"name": "harmonic phonons by finite displacements in r²SCAN", "program": "Our DFT code for the forces and phonopy 4.13 for the interpolation, with our own scripts for the force constants and sums", "known_error": "In our tests of r²SCAN, 11 of 136 crystals with a measured structure had an imaginary mode, and in 7 crystals whose lowest mode was at 20i to 73i cm⁻¹, VASP's lay within 9 cm⁻¹ of it."}, "notes": ["The LO–TO splitting is from Born charges and ε∞ found by perturbation theory in our DFT code with r²SCAN.", "The zone's boundary is listed only where a wave doubles the cell.", "A negative frequency is an imaginary one.", "The remaining notes are on the crystal's structure and ground state.", "The gap of a halide in r²SCAN is typically 25 to 35% too narrow, by our tests."], "caution": "Some of these results are doubtful; see the notes after them.", "values": {"has_imaginary_modes": null, "highest_frequency_cm-1": 618, "optical_frequencies_at_gamma_cm-1": [-16, -16, -16, 114, 114, 114, 159, 159, 159, 208, 208, 208, 252, 252, 252, 452, 452, 495, 495, 495, 618], "frequencies_at_zone_boundary_cm-1": {"X": [-14, 41, 41, 71, 121, 126, 126, 135, 135, 144, 144, 153, 153, 156, 214, 269, 269, 303, 452, 493, 494, 494, 558, 598], "L": [66, 76, 76, 92, 96, 96, 148, 154, 154, 164, 166, 166, 200, 200, 200, 200, 237, 243, 437, 437, 506, 506, 607, 608]}, "dispersion_cm-1": {"(ζ, 0, 0)": {"ζ = 0": [-16, -16, -16, 0, 0, 0, 114, 114, 114, 159, 159, 208, 208, 208, 220, 252, 252, 255, 452, 452, 495, 495, 599, 618], "ζ = 1/4*": [-16, 18, 18, 32, 32, 75, 115, 116, 116, 158, 158, 202, 202, 209, 224, 237, 256, 256, 452, 455, 495, 495, 596, 617], "ζ = 1/2": [-15, 31, 31, 70, 70, 118, 123, 123, 127, 155, 155, 183, 187, 187, 211, 251, 262, 262, 452, 466, 494, 494, 585, 611], "ζ = 3/4*": [-15, 38, 38, 103, 103, 112, 120, 131, 131, 149, 149, 152, 167, 167, 213, 267, 267, 286, 452, 482, 494, 494, 569, 602], "ζ = 1": [-14, 41, 41, 71, 121, 126, 126, 135, 135, 144, 144, 153, 153, 156, 214, 269, 269, 303, 452, 493, 494, 494, 558, 598]}, "(ζ, ζ, 0)": {"ζ = 0": [-16, -16, -16, 0, 0, 0, 114, 114, 114, 159, 159, 208, 208, 208, 220, 252, 252, 255, 452, 452, 495, 495, 599, 618], "ζ = 1/4*": [26, 26, 37, 45, 70, 81, 110, 118, 124, 158, 168, 195, 202, 203, 226, 233, 243, 259, 444, 453, 495, 501, 598, 616], "ζ = 1/2": [48, 61, 72, 78, 95, 118, 124, 128, 152, 152, 166, 185, 187, 191, 205, 207, 246, 276, 437, 461, 494, 506, 596, 607], "ζ = 3/4*": [44, 65, 80, 94, 94, 111, 131, 135, 135, 147, 147, 165, 166, 174, 200, 250, 263, 295, 444, 477, 493, 501, 580, 598], "ζ = 1": [-14, 41, 41, 71, 121, 126, 126, 135, 135, 144, 144, 153, 153, 156, 214, 269, 269, 303, 452, 493, 494, 494, 558, 598]}, "(ζ, ζ, ζ)": {"ζ = 0": [-16, -16, -16, 0, 0, 0, 114, 114, 114, 159, 159, 208, 208, 208, 220, 252, 252, 255, 452, 452, 495, 495, 599, 618], "ζ = 1/8*": [14, 21, 21, 38, 38, 46, 112, 117, 117, 161, 161, 205, 205, 205, 222, 248, 248, 253, 450, 450, 497, 497, 599, 617], "ζ = 1/4": [39, 49, 49, 72, 72, 88, 106, 124, 124, 168, 168, 196, 196, 196, 227, 237, 237, 250, 444, 444, 501, 501, 601, 615], "ζ = 3/8*": [57, 68, 68, 92, 92, 98, 124, 138, 138, 181, 181, 181, 183, 183, 220, 220, 233, 245, 439, 439, 505, 505, 604, 612], "ζ = 1/2": [66, 76, 76, 92, 96, 96, 148, 154, 154, 164, 166, 166, 200, 200, 200, 200, 237, 243, 437, 437, 506, 506, 607, 608]}}, "density_of_states": {"bin_width_cm-1": 40, "percent_of_modes": [2, 11, 14, 16, 16, 7, 8, 1, 0, 0, 1, 7, 9, 0, 5, 4], "percent_imaginary": 0.2}, "mean_frequency_cm-1": null, "zero_point_energy_meV_per_atom": null, "vibrational_entropy_J_per_K_mol_atoms": null, "isochoric_heat_capacity_J_per_K_mol_atoms": null}, "structure": {"cell": {"a": 8.488}, "sites": [["Y", "4a", 0, 0, 0], ["In", "4b", 0.5, 0.5, 0.5], ["F", "24e", 0.2558, 0, 0]], "relaxed_in": "r²SCAN", "starting_structure": "a calculated one from the Alexandria database"}, "ground_state": {"method": "r²SCAN", "program": "our DFT code", "energy_above_hull_meV_per_atom": 53, "magnetic_order": "none"}, "notes_on_the_results": {"notes": ["The force constants are from frozen waves at 8 distinct wavevectors, on a superlattice that is at least 24 Å across. One more wave was calculated, where the interpolation was imaginary. One further wave was calculated apart, and the interpolation doesn't use it.", "It isn't settled whether any mode is imaginary. The lowest calculated mode is 16i cm⁻¹ at Γ. That mode's stiffness is within the calculation's noise of zero. It has 100% of its kinetic energy on F. F moves furthest.", "The optical frequencies at Γ are without the shift of the longitudinal modes, which takes none above the highest.", "The sums over the modes don't count as values, since they need every mode to be real, which is in doubt. With every imaginary mode, which is 0.2% of all, taken as a real one of the same size, the sums over the zone give a mean frequency of 240 cm⁻¹, a zero-point energy of 44.7 meV per atom, and at 298 K an entropy of 29.9 and a heat capacity of 21.6 J/(K·mol of atoms). The lowest gap in the spectrum runs from 303 to 437 cm⁻¹.", "The dispersion's lines are in the reciprocal axes of the conventional cell, and run from Γ up to the wave that doubles the primitive cell. A point with * is interpolated, which is least sure for the lowest branches, and can make a real mode imaginary. At ζ = 0 the longitudinal modes have their shift for that direction. Here the interpolation may well make the lowest modes too soft."]}, "run_times": {"this_property": ["Our DFT code, r²SCAN single point, 20 runs: from 6 s (8 atoms, 5×5×5 k-mesh) to 31 s (24 atoms, 25 k-points) on 4 vCPUs (AMD EPYC), summing to 6.3 min.", "Our DFT code, r²SCAN single point, 23 runs: from 7 s (32 atoms, 16 k-points) to 20 s (40 atoms, 25 k-points) on 16 vCPUs (AMD EPYC), summing to 4.2 min.", "Our DFT code, r²SCAN DFPT permittivity and Born charges with their ground state (8 atoms, 4×4×4 k-mesh, further k-points of its own for the field's response): 16 s on 4 vCPUs (AMD EPYC).", "phonopy, phonon spectrum and thermal properties from given force constants (8 atoms): 3 s on 4 vCPUs (Intel Xeon).", "phonopy, phonon density of states from given force constants (8 atoms): 4 s on 4 vCPUs (Intel Xeon).", "phonopy, phonon dispersion from given force constants (8 atoms): 3 s on 4 vCPUs (Intel Xeon).", "Together these used 95 vCPU-minutes."]}}